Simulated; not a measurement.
{"formula": "Ta2O5", "space_group": "C2/c", "property": "a dopant's or impurity's charge states, levels and formation energy", "of": {"defect": "Gd on Ta's site"}, "series": ["Guests on Ta's site in Ta2O5 (C2/c)", "Gd on Ta's site in different crystals"], "results": {"r²SCAN": {"method": {"name": "r²SCAN supercell at one k-point, searched from several starting structures in PBEsol, corrected for its size, and set against HSE06's band edges, with the energies of the states that are stable or nearly so from a larger supercell of 168 atoms, with the 4f electrons of Gd held in the core, as many as Gd³⁺ has", "program": "VASP 6.6.1 for the supercells and the alignment of the band edges, and our DFT code for the host's permittivities, gap in HSE06 and competing phases, with our own scripts for the search, the relaxations and the size correction", "known_error": "As it's run here, against 16 measured levels of s and p elements on a site (12 in Si or Ge), this method was 0.09 eV off on average, or 7% of the gap (34% at worst), where guessing mid-gap is 31% off. That passed our mark. It gave no value for 2 more. The tests of the method as it's run here weren't blind: the calculation, and our rules for which values count, were refined after results on those cases had been seen, though nothing was fitted to them. Any level at which the 4f shell of Gd gains or loses an electron is missing, and so is any charge that needs one. Localised holes have come out as much as 0.8 eV too deep, which for Zn in Ga₂O₃ was 108% of the measured depth. Formation energies were checked only for 8 interstitial 3d metals in Si, and were 0.43 eV (16%) from measured ones on average, and mostly too low.", "formation_energies": "They are VASP's, all raised by 0.34 eV, which is our DFT code's difference from it on single points at a charge of −2, each with its own elements. That is because VASP's PAW files here are lighter. The codes' difference can change with the guest's valence and bonds, so at another charge most of that shift may not apply."}, "values": {"host_band_gap_in_HSE06_eV": 4.74, "stable_charges": [0, -1, -2], "further_charges_may_be_stable": true, "transition_levels": [{"charges": "0/-1", "above_valence_band_eV": null, "below_conduction_band_eV": null}, {"charges": "-1/-2", "rests_on": "the carrier's orbital in the distorted cell without it, which avoids self-interaction", "above_valence_band_eV": 1.17, "below_conduction_band_eV": 3.57, "kind": "hole localised at the defect"}], "formation_energy_with_fermi_level_at_valence_band_top_eV": {"0": 5.23, "-1": 6.16, "-2": 7.33}, "formation_energy_with_fermi_level_in_mid_gap_eV": 2.59, "growth_for_these_energies": {"favours_the_defect": "most", "chemical_potentials_from_elements_at_0_K_eV": {"Gd": -9.02, "Ta": -8.07}, "in_equilibrium_with": ["O₂ gas at 1000 K and 1 bar", "solid GdTa₇O₁₉ from the Materials Project"]}, "unpaired_electrons_outside_4f_shells": {"0": 0, "-1": 1, "-2": 0}, "capture_of_a_carrier": {"charge_before": -1, "captures": "electron", "zero_phonon_line_eV": 3.57, "relaxation_energy_eV": 1.39, "mean_phonon_energy_meV": 54, "huang_rhys_factor": 25.9, "classical_barrier_to_nonradiative_capture_eV": 0.85, "emission_peak_if_radiative_eV": 2.18, "emission_width_at_300_K_eV": 0.73}}, "bader_charges": {"method": "Bader's partition of r²SCAN's density in our DFT code, on VASP's structures and spins, in units of e. They are usually much smaller than formal charges.", "by_the_cell's_charge": {"0": {"guest": 2.24, "atom_that_it_replaces": 3.05, "nearest_neighbours": [{"element": "O", "count": 6, "mean_charge": -1.05, "in_the_perfect_crystal": -1.23}]}, "−2": {"guest": 2.24, "atom_that_it_replaces": 3.05, "nearest_neighbours": [{"element": "O", "count": 6, "mean_charge": -1.23, "in_the_perfect_crystal": -1.23}]}}}, "second_code": {"method": "Our DFT code repeated the stable states in r²SCAN as single points on VASP's structures and spins, with its own PAW files and its own energies of the elements. It then searched each for a lower electronic state, with the spin free and the atoms held. The structures, the band edges, any change in a larger supercell and any hydrogen-like estimate are taken from the first calculation, so those aren't checked. For a localised carrier only the closed shell at its structure was repeated, since its energy is taken from that.", "levels_above_valence_band": {"(−1/−2)": {"VASP_eV": 1.17, "dft_eV": 1.15, "difference_as_percent_of_the_gap": -0.4}}, "formation_energy_from_the_elements_in_mid_gap": {"VASP_eV": 1.29, "dft_eV": 1.64, "difference_as_percent": 26.5}, "search_by_charge": {"0": "It found no state more than 0.05 eV lower.", "−2": "It found no state more than 0.05 eV lower."}}}, "HSE06": {"method": {"name": "HSE06 supercell at one k-point, with the atoms relaxed from where r²SCAN left them after a search in PBEsol, and corrected for its size, with r²SCAN's changes of energy in a larger supercell of 168 atoms, with the 4f electrons of Gd held in the core, as many as Gd³⁺ has", "program": "Our DFT code, after the semilocal runs in VASP 6.6.1, with our own scripts for the search, the relaxations and the size correction", "known_error": "As it's run here, against 18 measured levels of s and p elements on a site (13 in Si or Ge), this method was 0.08 eV off on average, or 9% of the gap (36% at worst), and mostly too high, where guessing mid-gap is 32% off. That passed our mark. The tests of the method as it's run here weren't blind: the calculation, and our rules for which values count, were refined after results on those cases had been seen, though nothing was fitted to them. Any level at which the 4f shell of Gd gains or loses an electron is missing, and so is any charge that needs one. It usually binds a localised hole less deeply than the study in r²SCAN does."}, "values": {"host_band_gap_eV": 4.75, "stable_charges": [0, -2], "further_charges_may_be_stable": true, "transition_levels": [{"charges": "0/-2", "above_valence_band_eV": 1.19, "below_conduction_band_eV": 3.56}]}}, "DD-RSH-CAM": {"method": {"name": "DD-RSH-CAM supercell at one k-point, with the atoms relaxed from where r²SCAN left them after a search in PBEsol, and from its own state with a further hole, and corrected for its size, with r²SCAN's changes of energy in a larger supercell of 168 atoms, with the 4f electrons of Gd held in the core, as many as Gd³⁺ has", "program": "Our DFT code, after the semilocal runs in VASP 6.6.1, with our own scripts for the search, the relaxations and the size correction", "known_error": "As it's run here, against 16 measured levels of s and p elements on a site (13 in Si or Ge), this method was 0.10 eV off on average, or 10% of the gap (42% at worst), and mostly too high, where guessing mid-gap is 31% off. That passed our mark. It gave no value for 2 more. The tests of the method as it's run here weren't blind: the calculation, and our rules for which values count, were refined after results on those cases had been seen, though nothing was fitted to them. Any level at which the 4f shell of Gd gains or loses an electron is missing, and so is any charge that needs one. Localised holes have come out over 1 eV too deep, which for Li in MgO is over 150% of the measured depth."}, "values": {"host_band_gap_eV": 5.64, "stable_charges": [0, -1, -2], "further_charges_may_be_stable": true, "transition_levels": [{"charges": "0/-1", "above_valence_band_eV": 1.64, "below_conduction_band_eV": 4.0}, {"charges": "-1/-2", "above_valence_band_eV": 2.05, "below_conduction_band_eV": 3.6}], "capture_of_a_carrier": {"charge_before": -1, "captures": "electron", "zero_phonon_line_eV": 3.6, "relaxation_energy_eV": 1.77, "mean_phonon_energy_meV": 51, "huang_rhys_factor": 34.8, "classical_barrier_to_nonradiative_capture_eV": 0.47, "emission_peak_if_radiative_eV": 1.82, "emission_width_at_300_K_eV": 0.81}}}}, "formation_energy_from_the_elements_in_mid_gap": {"about": "The guest comes from its element at 0 K, and any atom that it replaces returns to its own, so no compound limits their chemical potentials. The Fermi level is in the middle of HSE06's gap, and each method has its own lowest charge there. The elements have r²SCAN's structures and magnetic orders in each method, but for weak moments and moves worth under 0.05 eV, and any change that r²SCAN found in a larger supercell is added in each, unless the notes on HSE06 say otherwise. Unless it's noted otherwise, the r²SCAN and rev-vdW-DF2 values are VASP's, shifted by our DFT code's difference from it on single points in r²SCAN. The HSE06 value comes from the same code and supercells as its levels, with no dispersion forces. The rev-vdW-DF2 value comes from single points in VASP on r²SCAN's structures and spins, at each charge within 0.5 eV of the lowest in r²SCAN. HSE06's and rev-vdW-DF2's formation energies haven't been checked against measurements. HSE06's value rests on elemental Ta, and a hybrid is poorly suited to a metal with partly filled d bands. The shift of VASP's values is 0.34 eV upwards. The 4f electrons of Gd are held in the core, in the metal too, which may move all these values alike by some tenths of an eV.", "r²SCAN": {"program": "VASP, shifted towards our DFT code", "charge": -2, "energy_eV": 1.64}, "HSE06": {"program": "our DFT code", "charge": -2, "energy_eV": 1.74, "by_charge_with_fermi_level_at_valence_band_top_eV": {"0": 4.11, "−2": 6.49}}, "rev-vdW-DF2": {"program": "VASP, shifted towards our DFT code", "charge": -2, "energy_eV": 1.59}, "agreement": {"on_the_sign": "they agree", "spread_eV": 0.15, "spread_as_percent_of_the_mean_size": 9}}, "explaining_quantities": {"about": "These are for the first supercell, and the charges that came out stable, except those whose energy is only an estimate. Each functional relaxes from the last one's structure, and stops once it's predicted to gain under 8 meV more (16 in r²SCAN, after its first step), so distances may be a few hundredths of an Å off its own minimum, or still the last one's. One k-point can split bonds that should be equal, by as much as 6% for a soft centre in a narrow gap, and so a splitting of that size doesn't show a real distortion. A guest's move off its site may be false too. Orbitals are Kohn–Sham ones at the supercell's one k-point, which misses the band edges, and count from that functional's own valence-band top with no correction for the cell's charge, so they aren't transition levels. The nearest atoms needn't all be bonded.", "host_band_edges_on_r²SCAN's_structure_with_the_mean_potentials_aligned": {"r²SCAN": {"valence_band_top_eV": 0.0, "conduction_band_bottom_eV": 3.63}, "HSE06": {"valence_band_top_eV": -0.72, "conduction_band_bottom_eV": 4.02}}, "host_static_permittivity_in_r²SCAN_principal_values": [20.1, 29.1, 47.3], "r²SCAN": {"moments_and_shares": "within VASP's atomic spheres", "nearest_atoms_of_the_replaced_atom_Å": {"O": [1.84, 1.91, 1.99, 1.99, 2.13, 2.16]}, "by_charge": {"0": {"nearest_atoms_Å": {"O": [2.15, 2.15, 2.3, 2.35, 2.45]}, "guest_off_its_site_Å": 0.39, "largest_move_of_a_host_atom_Å": 0.76, "the_cell's_moment_μB": 0, "highest_filled_orbital": {"eV": 0.01, "percent_on_the_guest": 2}, "lowest_empty_orbital": {"eV": 3.46, "percent_on_the_guest": 0}}, "-1": {"nearest_atoms_Å": {"O": [2.14, 2.19, 2.2, 2.22, 2.29, 2.38]}, "guest_off_its_site_Å": 0.16, "largest_move_of_a_host_atom_Å": 0.39, "percent_of_the_trapped_carrier_on_the_guest": 4}, "-2": {"nearest_atoms_Å": {"O": [2.12, 2.15, 2.2, 2.22, 2.35, 2.38]}, "guest_off_its_site_Å": 0.13, "largest_move_of_a_host_atom_Å": 0.39, "the_cell's_moment_μB": 0, "highest_filled_orbital": {"eV": -0.05, "percent_on_the_guest": 2}, "lowest_empty_orbital": {"eV": 3.75, "percent_on_the_guest": 0}}}}, "HSE06": {"moments_and_shares": "Hirshfeld's and Voronoi's, in our DFT code", "nearest_atoms_of_the_replaced_atom_Å": {"O": [1.83, 1.91, 1.98, 1.99, 2.12, 2.15]}, "by_charge": {"0": {"nearest_atoms_Å": {"O": [2.16, 2.16, 2.3, 2.36, 2.45]}, "guest_off_its_site_Å": 0.4, "largest_move_of_a_host_atom_Å": 0.76, "the_cell's_moment_μB": 0, "highest_filled_orbital": {"eV": -0.01, "percent_on_the_guest": 1}, "lowest_empty_orbital": {"eV": 4.85, "percent_on_the_guest": 0}}, "-2": {"nearest_atoms_Å": {"O": [2.13, 2.16, 2.21, 2.24, 2.36, 2.4]}, "guest_off_its_site_Å": 0.14, "largest_move_of_a_host_atom_Å": 0.41, "the_cell's_moment_μB": 0, "highest_filled_orbital": {"eV": -0.06, "percent_on_the_guest": 1}, "lowest_empty_orbital": {"eV": 4.89, "percent_on_the_guest": 0}}}}, "DD-RSH-CAM": {"moments_and_shares": "Hirshfeld's and Voronoi's, in our DFT code", "nearest_atoms_of_the_replaced_atom_Å": {"O": [1.82, 1.9, 1.98, 1.99, 2.12, 2.14]}, "by_charge": {"0": {"nearest_atoms_Å": {"O": [2.16, 2.16, 2.31, 2.36, 2.46]}, "guest_off_its_site_Å": 0.4, "largest_move_of_a_host_atom_Å": 0.76, "the_cell's_moment_μB": 0, "highest_filled_orbital": {"eV": -0.03, "percent_on_the_guest": 1}, "lowest_empty_orbital": {"eV": 5.76, "percent_on_the_guest": 0}}, "-1": {"nearest_atoms_Å": {"O": [2.14, 2.21, 2.24, 2.24, 2.28, 2.42]}, "guest_off_its_site_Å": 0.21, "largest_move_of_a_host_atom_Å": 0.43, "the_cell's_moment_μB": 1, "moment_on_the_guest_μB": 0.02, "highest_filled_orbital": {"eV": -0.14, "percent_on_the_guest": 0}, "lowest_empty_orbital": {"eV": 4.08, "percent_on_the_guest": 3}}, "-2": {"nearest_atoms_Å": {"O": [2.13, 2.16, 2.21, 2.24, 2.36, 2.42]}, "guest_off_its_site_Å": 0.15, "largest_move_of_a_host_atom_Å": 0.42, "the_cell's_moment_μB": 0, "highest_filled_orbital": {"eV": -0.09, "percent_on_the_guest": 0}, "lowest_empty_orbital": {"eV": 5.78, "percent_on_the_guest": 0}}}}}, "structure": {"host": {"relaxed_in": "r²SCAN", "relaxed_by": "our DFT code", "cell": {"a": 12.823, "b": 4.867, "c": 5.535, "beta": 103.8}, "sites": [["Ta", "8f", 0.1403, 0.2463, 0.2657], ["O", "4e", 0, 0.1033, 0.25], ["O", "8f", 0.1103, 0.4453, 0.9752], ["O", "8f", 0.2049, 0.0705, 0.6276]], "starting_structure": "a calculated one from the Open Quantum Materials Database"}, "defect_in_r²SCAN": {"supercell_vectors_Å": [[6.411, -7.301, 0.028], [-7.755, -2.434, 5.341], [-5.068, -7.301, -5.397]], "the_16_nearest_atoms_from_the_guest_by_charge_Å": {"0": [["O", -1.96, -0.76, -0.13], ["O", 1.39, -1.41, -0.82], ["O", 0.17, 1.31, -1.69], ["O", 0.31, 1.97, 1.15], ["O", 0.56, -0.57, 2.21], ["O", 1.71, 1.5, 0.9], ["O", -0.82, -1.37, -2.63], ["O", -0.39, -2.98, 1.15], ["O", -2.63, 1.78, -1.2], ["Ta", -3.43, 0.3, -0.15], ["O", 3.01, -1.04, 1.37], ["Ta", 0.94, -2.13, -2.66], ["Ta", -0.44, -2.14, 2.81], ["Ta", 2.34, 0.27, 2.7], ["O", -2.2, -1.38, 2.69], ["Ta", 3.12, -2.11, -0.16]], "-1": [["O", -1.95, -0.85, -0.13], ["O", -0.66, 1.79, 1.07], ["O", 0.06, 1.07, -1.92], ["O", 1.26, -1.59, -0.9], ["O", 0.47, -0.76, 2.11], ["O", 2.03, 1.05, 0.65], ["O", -0.96, -1.58, -2.77], ["O", -0.52, -3.18, 1.05], ["Ta", 2.29, 0.14, 2.52], ["O", -2.73, 1.58, -1.31], ["Ta", -3.5, 0.09, -0.21], ["O", 2.94, -1.36, 1.37], ["Ta", -0.55, -2.32, 2.69], ["Ta", 0.81, -2.29, -2.74], ["O", 1.13, 3.41, -0.78], ["O", 2.52, 1.65, -2.13]], "-2": [["O", 0.05, 1.03, -1.86], ["O", -1.95, -0.9, -0.06], ["O", -0.67, 1.74, 1.17], ["O", 1.26, -1.65, -0.81], ["O", 0.47, -0.8, 2.16], ["O", 2.04, 1.01, 0.7], ["O", -0.97, -1.62, -2.7], ["O", -2.74, 1.54, -1.25], ["Ta", 2.26, 0.11, 2.57], ["O", -0.53, -3.25, 1.13], ["Ta", -3.49, 0.04, -0.15], ["O", 2.95, -1.4, 1.44], ["Ta", 0.81, -2.35, -2.63], ["O", 1.12, 3.37, -0.71], ["Ta", -0.56, -2.35, 2.74], ["Ta", 0.72, 2.5, -2.67]]}}}, "notes": {"on all the methods": ["Charges from 0 to −2 were calculated, in a supercell of 70 atoms whose images lie 9.7 Å apart. There, at one mean-value k-point, away from Γ, VASP relaxed 44 defect structures with PBEsol, and then, with r²SCAN, the best at each charge that the defect held. A relaxation stops, often at its first step in the second functional, once it is predicted to gain under 4 meV more in the first or 8 meV in the second (16 after its first step), and that gain is counted. One that runs out of steps may have up to 50 meV left. The size correction (after Kumagai and Oba) uses a static permittivity of 20 to 47 by axis. Of the structures in PBEsol, 16 began from random distortions, at charges of 0 and −2, and twelve of these came to no usable end. Where PBEsol left other forms near the best there, the lowest few were relaxed in r²SCAN too. That stage found no clearly lower state that is counted.", "The 4f electrons of Gd are held in the core, so any band edge, level or trapping that they would bring is left out. No run was made at a positive charge, since the search stops where PBEsol shows no level of the defect's own for more holes, so such a state isn't ruled out.", "This Gd has no valence electron left to give once the defect's charge is −2, so at 0 the further holes are on the host's atoms.", "Only the nearest neighbours are listed, so longer bonds may be left out.", "Every value leaves out spin–orbit coupling, which in r²SCAN narrows the host's gap by 0.03 eV (1%).", "The host was relaxed with its symmetry kept. On a coarser k-mesh that both codes took, VASP's gap with the supercell's PAW files differs from our DFT code's in HSE06 by −0.093 eV (−2.0%), and in DD-RSH-CAM by −0.162 eV (−2.9%). The conduction-band bottom is set by our DFT code's gap, so depths below it from VASP's cells would change by as much against VASP's own.", "DD-RSH-CAM's share of exact exchange comes from the electronic permittivity in r²SCAN, and wasn't made self-consistent. Fitted to the screening in the random-phase approximation on r²SCAN's bands, its inverse range is 1.43 Å⁻¹.", "The search can still miss a lower structure. In 91 settled defects of a random sample, twelve further random starting structures at each charge that they held lowered the least energy at some Fermi level by over 0.1 eV in 11, in r²SCAN's first supercell. The median of those falls was 0.4 eV (17% of the gap), and the largest 1.9 eV. Counting unstable charges too, 27 of 424 states fell by over 0.1 eV. This record's values include no such further random structures.", "To scale any error here, 0.1 eV is 2.1% of this crystal's gap in HSE06. The tests and other runs of ours that the methods' notes cite mostly used earlier builds of the programs."], "on r²SCAN": ["Aligned by the mean electrostatic potential, HSE06's valence-band top lies 0.72 eV below r²SCAN's, and its conduction-band bottom 0.39 eV above r²SCAN's, whose gap is 3.63 eV with the supercell's settings. Unless it is said below, a deep level stays put while those edges move, so its depth changes by that edge's shift.", "With r²SCAN, VASP also relaxed the states that are stable or nearly so in a larger supercell, of 168 atoms whose images lie 12.8 Å apart, and corrected them likewise. That changed their energies by +0.03 eV at 0, −0.03 eV at −1 with the hole trapped and +0.05 eV at −2. The results include those changes, while the structures and the relaxation that follows a capture are the first cell's. Any other charge takes the change of the nearest one that was repeated without a trapped carrier. Counting from the valence-band top, the first cell alone gave (0/−1) at 0.99 eV; (−1/−2) at 1.09 eV.", "The level (0/−1) isn't settled, since if the localised hole comes out too deep, it comes out too near the valence band. The crossing (0/−2) doesn't depend on that, and lies 1.05 eV above the valence-band top. At the level (−1/−2) the hole is localised on a single O (one with 1 Gd and 1 Ta neighbours). Its energy is taken from the orbital that it empties, in the distorted cell with that orbital filled, since r²SCAN would spread it out, and moves with the valence-band top from r²SCAN to HSE06.", "At a charge of −2, it has 6 O at 2.12 to 2.38 Å, where Ta had 6 O at 1.84 to 2.15 Å. At a charge of −1 the defect has the localised hole. 70% of its orbital is on one O, with 14% in all on two more O nearby. The first O's bond to Ta, of 1.81 Å, lengthens by 0.18 Å, and its bond to Gd, of 2.12 Å, lengthens by 0.08 Å.", "At a charge of −1 the defect can capture an electron from the conduction-band bottom, which frees 3.57 eV. The atoms then move, by 3.3 amu^½ Å in mass-weighted distance, and give 1.39 eV to phonons, so the emission peaks at 2.18 eV. Of that relaxation, 0.38 eV is the correction for the cell's size, mostly for the ions' polarisation beyond it. The motion and its forces are only those within the cell. By the forces that set off that motion, the phonons' mean energy is 54 meV, and so the Huang–Rhys factor is 26. That makes the band 0.64 eV wide at half its height in the cold, and 0.73 eV at 300 K. The two states' parabolas cross 0.85 eV up, which is the classical barrier to capture without light. Any error in HSE06's gap passes into these energies. Stiff modes rule the phonons' mean energy, so the Huang–Rhys factor is a lower bound. This isn't the light of a transition within Gd's own d or f shells, which wasn't calculated. In our tests of an earlier version of this method in GaN, emission peaks were 0.15 to 0.9 eV too low, or 4 to 26% of its gap.", "By this method a hole also traps itself in the perfect crystal, by 0.50 eV, so no more than the rest of its depth binds it to the defect.", "These numbers aren't settled, and are only for information. Counted from the valence-band top, the runs put the level (0/−1) at 0.92 eV.", "O₂ is taken as no richer than at 1000 K and 1 bar, and all else is at 0 K. With the Fermi level less than 1.08 eV below the conduction-band bottom its energy is below zero, so it would form until it had pushed the Fermi level back.", "The charge −1 is stable by only 0.12 eV, which is within this method's error, so it may not be stable at all. In such a compound of Ta, HSE06's gap may be too wide as well as too narrow, and the levels' depths err with it. The edges' error also passes into the formation energies of charged states, and of those with a shallow or localised carrier.", "The chemical potentials rest on energies at 0 K in r²SCAN, by our DFT code, of the elements, the host and any competing phases, each relaxed within its symmetry and searched for lower magnetic states in small cells. Those phases were picked from lists of known and predicted crystals by earlier calculations and learned potentials' estimates, so one may have been missed. Unmeasured cells that seem to be only the host with a little of the guest weren't counted.", "The potentials depend on a compound of which our lists have no measured structure. If it isn't really so stable, the defect would usually cost less.", "In our DFT code's runs too the 4f electrons of Gd were held in the core, which can put a potential that is counted from the metal some tenths of an eV off.", "Between the charges 0 and −2 this Gd's Bader charge changes by only 0.01 e, so the carriers that make that difference probably lie mostly on the host's atoms."], "on HSE06": ["Our DFT code then relaxed the perfect cell and three of the defect's structures in HSE06, on the same lattice. The perfect cell's atoms moved by up to 0.04 Å, which gained 0.10 eV, and the defect's structures were given the same moves beforehand. The valence-band top and the gap of 4.75 eV are HSE06's by our DFT code for the crystal's own cell, whose atoms were relaxed likewise, but on a k-mesh and with its symmetry kept. That widened the gap by 0.01 eV.", "At each structure's end our DFT code searched for a lower electronic state, with the net spin free. The atoms were held in that search, so it can miss a state that is lower only once they have moved. For the states that count it found none more than 0.03 eV lower.", "With r²SCAN, VASP also relaxed the states that are stable or nearly so in a larger supercell, of 168 atoms whose images lie 12.8 Å apart, and corrected them likewise. That changed their energies by +0.03 eV at 0, −0.03 eV at −1 and +0.05 eV at −2. HSE06 wasn't run in that cell, and its energies at those charges are given the same changes. Any other charge takes the change of the nearest one that was repeated without a trapped carrier. Where its own hole is spread and not trapped, that state takes the change of the one without it.", "As the Fermi level rises through the gap, the defect's charge goes from 0 to −2. (0/−2) lies 1.19 eV above the valence-band top and 3.56 eV below the conduction-band bottom. It takes more than one electron at once, but there the charge −1 lies 0.02 eV higher, so near that a negative U isn't shown. No positive state was found to be stable in the gap.", "Counting from the valence-band top, the study from r²SCAN's energies, in HSE06's gap of 4.74 eV on r²SCAN's structure, has (0/−1) unsettled at 0.92 eV; (−1/−2) at 1.17 eV. That study's energy at a charge of −1 isn't plain r²SCAN's, whose self-interaction tends to spread a carrier. The trapped hole's energy is taken from its orbital, as calculated in the same structure without that carrier.", "At a charge of −2, it has 6 O at 2.13 to 2.40 Å, where Ta had 6 O at 1.83 to 2.15 Å.", "The defect's own relaxation in HSE06 gained 0.04 eV at 0, 0.04 eV at −1 and 0.02 eV at −2. With self-interaction taken out, the study in r²SCAN traps a hole 1.17 eV from the valence-band top, at a charge of −1. Methods can differ by half an eV or more on such a carrier, even on one structure.", "The following capture's numbers are only for information, and aren't settled, since one of its two states isn't counted as stable. At a charge of 0 the defect can capture an electron from the conduction-band bottom, which frees 3.54 eV. Its luminescence isn't settled, since with the atoms held the charge of −1 didn't stay on the defect, so these numbers are only for information. The atoms then move, by 8.7 amu^½ Å in mass-weighted distance, and give 3.67 eV to phonons, which is more than that, so it gives off no light. Of that relaxation, 0.22 eV is the correction for the cell's size, mostly for the ions' polarisation beyond it. The motion and its forces are only those within the cell. By the forces that set off that motion, the phonons' mean energy is 16 meV, and so the Huang–Rhys factor is 224. The two states' parabolas cross 0.00 eV up, which is the classical barrier to capture without light. Any error in HSE06's gap passes into these energies. This capture is at the level (0/−1), 1.21 eV above the valence-band top and 3.54 eV below the conduction-band bottom. That isn't among the levels above, since the state at a charge of −1 misses being stable by 0.02 eV where it comes nearest. In that state, with one unpaired electron and 79% of the atoms' spin on one O, it has 6 O at 2.14 to 2.40 Å, where Ta had 6 O at 1.83 to 2.15 Å.", "In such a compound of Ta, HSE06's gap may be too wide as well as too narrow, and the levels' depths err with it."], "on DD-RSH-CAM": ["Our DFT code then relaxed the perfect cell and four of the defect's structures in DD-RSH-CAM, on the same lattice. The perfect cell's atoms moved by up to 0.07 Å, which gained 0.39 eV, and the defect's structures were given the same moves beforehand. The valence-band top and the gap of 5.64 eV are DD-RSH-CAM's by our DFT code for the crystal's own cell, whose atoms were relaxed likewise, but on a k-mesh and with its symmetry kept. That widened the gap by 0.02 eV. DD-RSH-CAM's share of exact exchange falls from 100% at short range to 19% at long range, which is the inverse of the crystal's electronic permittivity, and is half way between at 0.3 Å. Where a band edge is made of d levels whose shell isn't full, DD-RSH-CAM's gap can be far too wide: by 1 to 3 eV in the monoxides from MnO to NiO (Liu et al., 2020, J. Phys.: Condens. Matter 32, 015502). In our tests it is 0.7 eV too wide in TiO₂, whose shell is empty, and in LiCoO₂, whose cobalt has no moment, it is 6.5 eV where HSE06 gives 4.2.", "At each structure's end our DFT code searched for a lower electronic state, with the net spin free. The atoms were held in that search, so it can miss a state that is lower only once they have moved. For the states that count it found none more than 0.03 eV lower.", "At a charge of 0 the defect was also relaxed from this hybrid's state at a charge of −1, with a further hole put on another O nearby, which gave no clearly lower state with that hole trapped.", "With r²SCAN, VASP also relaxed the states that are stable or nearly so in a larger supercell, of 168 atoms whose images lie 12.8 Å apart, and corrected them likewise. That changed their energies by +0.03 eV at 0, −0.03 eV at −1 and +0.05 eV at −2. DD-RSH-CAM wasn't run in that cell, and its energies at those charges are given the same changes. Any other charge takes the change of the nearest one that was repeated without a trapped carrier. Where its own hole is spread and not trapped, that state takes the change of the one without it.", "As the Fermi level rises through the gap, the defect's charge goes from 0 to −1, then −2. (0/−1) lies 1.64 eV above the valence-band top and 4.00 eV below the conduction-band bottom. (−1/−2) lies 2.05 eV above the valence-band top and 3.60 eV below the conduction-band bottom. No positive state was found to be stable in the gap.", "Counting from the valence-band top, the study from r²SCAN's energies, in HSE06's gap of 4.7 eV, has (0/−1) unsettled at 0.92 eV; (−1/−2) at 1.17 eV. That puts (−1/−2) 3.57 eV below HSE06's conduction-band bottom. That study's energy at a charge of −1 isn't plain r²SCAN's, whose self-interaction tends to spread a carrier. The trapped hole's energy is taken from its orbital, as calculated in the same structure without that carrier.", "At a charge of −2, it has 6 O at 2.13 to 2.42 Å, where Ta had 6 O at 1.82 to 2.14 Å. At a charge of −1, with one unpaired electron and 83% of the atoms' spin on one O, it has 6 O at 2.14 to 2.42 Å, where Ta had 6 O at 1.82 to 2.14 Å.", "The defect's own relaxation in DD-RSH-CAM gained 0.07 eV at 0, 0.08 eV at −1 and 0.04 eV at −2. With self-interaction taken out, the study in r²SCAN traps a hole 1.17 eV from the valence-band top, at a charge of −1. Methods can differ by half an eV or more on such a carrier, even on one structure.", "At a charge of −1 the defect can capture an electron from the conduction-band bottom, which frees 3.60 eV. The atoms then move, by 3.7 amu^½ Å in mass-weighted distance, and give 1.77 eV to phonons, so the emission peaks at 1.82 eV. Of that relaxation, 0.37 eV is the correction for the cell's size, mostly for the ions' polarisation beyond it. The motion and its forces are only those within the cell. By the forces that set off that motion, the phonons' mean energy is 51 meV, and so the Huang–Rhys factor is 35. That makes the band 0.71 eV wide at half its height in the cold, and 0.81 eV at 300 K. The two states' parabolas cross 0.47 eV up, which is the classical barrier to capture without light. Any error in DD-RSH-CAM's gap passes into these energies. Stiff modes rule the phonons' mean energy, so the Huang–Rhys factor is a lower bound. This isn't the light of a transition within Gd's own d or f shells, which wasn't calculated. This hybrid's light, as it's calculated here, wasn't checked against measurement.", "The search can miss holes that are trapped on separate anions, and the hybrid was given a further start for them only where its notes say so, on one choice of atoms. So a state with several holes may lie lower than any here, by some tenths of an eV or more, which would move or add levels on the valence band's side."]}, "run_times": ["HSE06 single point, with a search for lower states, in our DFT code, 2 runs (70 atoms): 444 to 1,730 s each on 8 vCPUs (AMD EPYC, Intel Xeon).", "HSE06 relaxation, with a search for lower states, in our DFT code (70 atoms): 16 s on one H200.", "HSE06 band edges of the host in our DFT code (14 atoms): 24 s on 16 vCPUs (AMD EPYC).", "HSE06 relaxation of the host's own cell in our DFT code (14 atoms): 191 s on 8 vCPUs (Intel Xeon).", "HSE06 band edges of the host in our DFT code (14 atoms): 157 s on 8 vCPUs (Intel Xeon).", "HSE06 relaxation, with a search for lower states, in our DFT code, 3 runs (70 atoms): 563 to 2,127 s each on 8 vCPUs (AMD EPYC, Intel Xeon).", "DD-RSH-CAM single point, with a search for lower states, in our DFT code, 2 runs (70 atoms): 620 to 791 s each on 8 vCPUs (AMD EPYC, Intel Xeon).", "DD-RSH-CAM relaxation, with a search for lower states, in our DFT code, 5 runs (70 atoms): 625 to 4,824 s each on 8 vCPUs (AMD EPYC, Intel Xeon).", "DD-RSH-CAM band edges of the host in our DFT code (14 atoms): 86 s on 16 vCPUs (AMD EPYC).", "DD-RSH-CAM relaxation of the host's own cell in our DFT code (14 atoms): 487 s on 8 vCPUs (Intel Xeon).", "DD-RSH-CAM band edges of the host in our DFT code (14 atoms): 159 s on 8 vCPUs (AMD EPYC).", "HSE06 single point of a reference in our DFT code, 2 runs (1 to 2 atoms): 27 s each on 8 vCPUs (AMD EPYC).", "r²SCAN single point, with a search for lower states, in our DFT code, 4 runs (70 atoms): 41 to 121 s each on 8 vCPUs (AMD EPYC, Intel Xeon).", "r²SCAN single point of a reference in our DFT code, 2 runs (1 to 2 atoms): 4 to 6 s each on 8 vCPUs (AMD EPYC)."]}